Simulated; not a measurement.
{"formula": "Pd6BeSb2", "space_group": "P-62m", "property": "Mössbauer parameters", "of": {"nucleus": "121Sb"}, "method": {"name": "r²SCAN", "program": "dft", "known_error": "In our tests its isomer shifts missed 16 measured ones by 0.5 mm/s on average, and its quadrupole couplings missed 83 measured ones of various elements, three of them Sb's, by 10% in the median."}, "notes": ["The parameters are for atoms at rest. Velocities are for the γ ray of 37.13 keV. The coupling is eQVzz, for the ground level's tabulated quadrupole moment Q of −543 mb (Stone, IAEA, INDC(NDS)-0833, 2021).", "The isomer shift is against InSb, from the density at the nucleus by a straight line that is fitted to the measured shifts of 16 sites. In our tests that line put InSb itself at +0.47 mm/s, and not at zero. How well it ranks similar crystals hasn't been tested.", "Spin–orbit coupling is left out, which can move the gradients at and beside Sb. In our tests it moved some heavy elements' by next to nothing, and Bi's in Bi₂Se₃ by over half."], "values": {"sites": {"Sb": {"isomer_shift_mm_per_s": 1.23, "quadrupole_coupling_mm_per_s": -4.84, "Vzz_1e21_V_per_m2": 11.0, "asymmetry": 0, "Vzz_axis": "along c"}}}, "structure": {"cell": {"a": 6.852, "c": 3.478}, "sites": [["Pd", "3f", 0.3774, 0, 0], ["Pd", "3g", 0.7586, 0, 0.5], ["Be", "1a", 0, 0, 0], ["Sb", "2d", "1/3", "2/3", 0.5]], "relaxed_in": "r²SCAN", "starting_structure": "a calculated one from the Alexandria database"}, "ground_state": {"method": "r²SCAN", "program": "dft", "energy_above_hull_meV_per_atom": 7, "magnetic_order": "none"}, "notes_on_the_results": {"notes": ["By Löwdin's projections, Sb's valence shell holds 1.56 s and 3.28 p electrons, of which the p orbital along the axis of Vzz holds 1.04 electrons, and the two across it 1.12 each on average. These counts move charge from anions to cations, so they compare only between sites with like neighbours, and to about 0.03 electron. In our tests an imbalance of under 0.2 electron followed the gradient poorly. In a few test crystals an s electron was worth about −19 mm/s of shift, and a p electron +1."]}, "run_times": {"this_property": ["r²SCAN single point with electric field gradients (9 atoms, 3,456 k-points): 34 s on 16 vCPUs (Intel Xeon).", "r²SCAN single point with electric field gradients (9 atoms, 1,800 k-points): 72 s on 4 vCPUs (Intel Xeon).", "r²SCAN single point (9 atoms, 896 k-points): 38 s on 4 vCPUs (Intel Xeon).", "Together these used 16 vCPU-minutes."]}}